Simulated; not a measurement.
{"formula": "Ti3AuN", "space_group": "Pm-3m", "property": "relaxed structure and formation energy", "method": {"name": "r²SCAN", "program": "our DFT code", "known_error": "On compounds other than oxides and halides in our tests, it missed measured formation enthalpies by 0.06 eV per atom and volumes by 1.6% on average. Its competing phases and elements may have used any of our builds. Put on one zero, their energies agreed within 0.13 meV per atom in nine of ten, but about one magnetic run in fifty ended in another state."}, "notes": ["A learned potential took the relaxation's first steps, and DFT finished it. No distortion of lower symmetry was looked for, except any that an order of spins or orbitals brings, so the crystal may be unstable against one.", "The values with spin–orbit coupling rest on a further run, with no atom moved and the spins started along c. All the others leave it out. In our tests on six compounds, our DFT code and VASP differed by 0.01 eV per atom on average in the coupling's effect on the formation energy.", "The hull is built from a list of measured and predicted phases of these elements, in the same method. Most of those were relaxed by a learned potential and then loosely by DFT, which in a few left the potential's cell as it was.", "In our tests the cohesive energies of 22 transition metals missed by 0.4 eV per atom on average, and a compound carries its elements' errors in proportion.", "The states at the Fermi level are averaged over about 0.1 eV.", "The formation energy is relative to ω-Ti (lower in r²SCAN than its usual form), fcc Au and N₂ molecules.", "Our list of phases has no other structure of this formula, so none was compared."], "caution": "Some of these results are doubtful; see the notes after them.", "structure": {"cell": {"a": 4.116}, "sites": [["Ti", "3c", 0, 0.5, 0.5], ["Au", "1a", 0, 0, 0], ["N", "1b", 0.5, 0.5, 0.5]], "relaxed_in": "r²SCAN", "before_relaxation": {"source": "a calculated one, made by putting other elements into a structure from the Materials Project or the Crystallography Open Database and relaxing it with the learned potential PET-OMat", "space_group": "Pm-3m", "cell": {"a": 4.137}, "sites": [["Ti", "3c", 0, 0.5, 0.5], ["Au", "1a", 0, 0, 0], ["N", "1b", 0.5, 0.5, 0.5]]}}, "values": {"formation_energy_eV_per_atom": -1.138, "energy_above_hull_meV_per_atom": 0, "cohesive_energy_eV_per_atom": 5.59, "band_gap_eV": 0.0, "states_at_fermi_level_per_eV_per_atom": 0.84, "unenhanced_sommerfeld_coefficient_mJ_per_K2_per_mol_of_atoms": 1.99, "density_g_per_cm3": 8.44, "volume_Å3_per_atom": 13.95, "magnetic_order": "ferromagnetic", "kind_of_order_is_decided_in_this_method": true, "net_moment_μB_per_formula_unit": 1.17, "formation_energy_with_spin_orbit_eV_per_atom": -1.159, "band_gap_with_spin_orbit_eV": 0.0, "states_at_fermi_level_with_spin_orbit_per_eV_per_atom": 0.81, "dimensions_of_bonding": 3, "is_polar": false, "nearest_neighbours_Å": {"Ti–N": 2.06, "Ti–Au": 2.91}, "neighbours": {"Ti": "2 N at 2.06 Å (180° apart), 8 Ti at 2.91 Å and 4 Au at 2.91 Å", "Au": "12 Ti at 2.91 Å [cuboctahedron]", "N": "6 Ti at 2.06 Å [NTi₆ octahedron]"}, "lowest_mixture_of_other_formulas": [{"formula": "Ti2AuN", "space_group": "Cmcm", "share_of_atoms": 0.533, "formation_energy_eV_per_atom": -1.259, "structure_is_from": "Alexandria"}, {"formula": "Ti3Au", "space_group": "Pm-3n", "share_of_atoms": 0.267, "formation_energy_eV_per_atom": -0.387, "structure_is_from": "the Materials Project"}, {"formula": "Ti2N", "space_group": "P4_2/mnm", "share_of_atoms": 0.2, "formation_energy_eV_per_atom": -1.458, "structure_is_from": "the Materials Project"}], "energy_above_that_mixture_meV_per_atom": -71}, "notes_on_the_results": {"notes": ["The relaxed crystal is itself among the listed phases, one from Alexandria.", "DFT often gives a metal weak moments that the real one lacks, so this one's may not be real."]}, "run_times": {"relaxation_and_ground_state": ["The learned potential PET-MAD, first guess at the structure, which DFT may not use (5 atoms): 21 s on 4 vCPUs (Intel Xeon).", "Our DFT code, r²SCAN single point, 10 runs: from 3 s (5 atoms, 432 k-points, spin-polarised, light settings) to 28 s (10 atoms, 216 k-points, spin-polarised, light settings) on 4 vCPUs, summing to 98 s.", "Our DFT code, r²SCAN single point (10 atoms, 9×9×9 k-mesh, spin-polarised): 12 s on 16 vCPUs (Intel Xeon).", "Our DFT code, r²SCAN relaxation (5 atoms, 9×9×9 k-mesh, spin-polarised, 4 steps): 22 s on 4 vCPUs (AMD EPYC 7R43).", "Our DFT code, r²SCAN single point with band energies (5 atoms, 1,458 k-points, bands at 118 k-points, spin-polarised): 10 s on 4 vCPUs (AMD EPYC 9R45).", "Our DFT code, r²SCAN single point with density of states (5 atoms, 256 k-points, 2,048-point k-mesh for the density of states, spin-polarised): 6 s on 4 vCPUs (AMD EPYC 9R45).", "Our DFT code, r²SCAN+SOC single point with density of states (5 atoms, 256 k-points, 2,048-point k-mesh for the density of states): 59 s on 4 vCPUs (AMD EPYC 9R45).", "Together these used 18 vCPU-minutes."]}}